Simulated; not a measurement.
{"formula": "Ta4AlC3", "space_group": "P6_3/mmc", "property": "a calculation that gave no result", "of": "the optical frequencies, with the atoms that move in each", "method": {"name": "lattice dynamics at Γ, starting from the crystal as relaxed in vdW-DF3-opt2", "program": "VASP 6.6.1", "in_general": "The harmonic frequencies at the zone centre of the primitive cell are calculated in the ground state's own method and magnetic order, for a metal or an insulator. They leave out the longitudinal shift, anharmonicity and the rest of the zone, so they can't show that a crystal is stable. Against 15 or more crystals' measurements, r²SCAN's and HSE06's highest frequency was typically 2 or 3% off, more if soft. Our DFT code gives the force constants, or VASP the forces on displaced atoms, from which our own scripts take them. The scripts impose the crystal's symmetry and the acoustic sum rule, and find the modes.", "caveats": ["Two forms have this group. This is β, with some Ta in trigonal prisms of C, and α is calculated apart."]}, "notes": ["Its times may leave out other runs that it had begun."], "structure": {"cell": {"a": 3.087, "c": 24.615}, "sites": [["Ta", "4f", "1/3", "2/3", 0.0548], ["Ta", "4f", "1/3", "2/3", 0.6595], ["Al", "2c", "1/3", "2/3", 0.25], ["C", "2a", 0, 0, 0], ["C", "4e", 0, 0, 0.1103]], "relaxed_in": "vdW-DF3-opt2", "starting_structure": "a calculated one from the Materials Project"}, "notes_on_the_results": {"notes": ["VASP's energy converged, but its forces still moved by over 0.0005 eV/Å between restarts, which our script counted as an unconverged SCF. That test of ours is probably too strict here."]}, "run_times": {"this_calculation": ["VASP, vdW-DF3-opt2 forces in one displaced cell for Γ phonons, 4 runs (16 atoms, 512 k-points): 7.0 to 22 min each on 16 vCPUs, summing to 50 min.", "VASP, vdW-DF3-opt2 forces in one displaced cell for Γ phonons, with its SCF unconverged (16 atoms, 512 k-points): 22 min on 16 vCPUs (AMD EPYC).", "Together these used 19 vCPU-hours."]}}